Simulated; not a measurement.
{"material": "amorphous Ge₄₇Si₁₃Sb₉Te₃₁", "nominal_atomic_percent": {"Ge": 47.0, "Sb": 9.0, "Si": 13.0, "Te": 31.0}, "how_its_cells_were_made": "A learned potential (a NEP) cooled 6 melts of about 100 atoms (starting temperature 1200 K) at 0.7 K/ps, under 0.3 GPa, and another, PET-MAD, annealed them. VASP, in r²SCAN+rVV10 without spin, then relaxed each glass's atoms and volume at 0 K. The melts were cooled under a load, which was chosen to bring six trial glasses near their measured densities. So fast a quench leaves more disorder than a real glass has, and the composition may really crystallise or unmix.", "cell": "Number 5 of 6. One cell's values scatter about the glass's.", "atoms_in_the_cell": {"Ge": 46, "Sb": 8, "Si": 13, "Te": 30}, "structure": {"method": "A learned potential's quench, last relaxed in r²SCAN+rVV10 by our DFT code.", "cubic_cell_side_angstrom": 14.079, "positions_angstrom": {"Ge": [[3.41, 6.43, 2.46], [2.46, 4.11, 2.68], [6.01, 0.56, 4.88], [1.73, 11.49, 9.88], [1.11, 7.07, 5.67], [3.96, 1.61, 5.87], [4.41, 0.12, 9.39], [10.02, 6.41, 13.77], [10.44, 6.61, 10.48], [3.72, 1.12, 11.5], [1.29, 0.84, 11.81], [5.5, 12.03, 9.56], [10.22, 12.61, 6.21], [6.81, 0.12, 2.57], [7.72, 7.65, 2.53], [0.18, 8.31, 1.97], [6.86, 3.99, 0.11], [2.28, 8.42, 3.52], [7.56, 9.32, 0.69], [8.06, 5.46, 12.6], [4.27, 10.5, 12.71], [4.56, 4.25, 13.64], [11.92, 13.95, 4.92], [8.08, 9.0, 4.62], [3.9, 6.56, 0.09], [9.48, 8.74, 6.65], [7.95, 3.64, 2.31], [5.38, 8.52, 13.7], [14.07, 4.45, 2.56], [7.65, 9.39, 8.12], [0.8, 2.58, 13.63], [1.64, 6.39, 13.27], [5.64, 6.64, 3.53], [2.23, 13.51, 8.54], [10.56, 10.85, 2.13], [6.05, 12.17, 13.2], [13.81, 6.14, 0.79], [7.31, 11.78, 11.14], [8.9, 1.26, 1.56], [13.85, 0.71, 6.16], [8.27, 5.74, 8.54], [0.38, 9.98, 0.02], [0.36, 9.87, 8.54], [8.43, 13.37, 7.75], [6.74, 11.61, 7.56], [7.09, 11.83, 1.37]], "Sb": [[4.39, 0.72, 1.54], [2.22, 13.62, 5.89], [8.51, 9.38, 10.68], [5.39, 8.78, 5.15], [7.6, 1.61, 6.77], [2.7, 12.41, 2.01], [10.98, 6.75, 7.69], [3.92, 10.0, 10.12]], "Si": [[0.55, 2.97, 5.91], [2.29, 11.43, 13.7], [0.72, 1.07, 9.44], [12.72, 10.28, 5.05], [5.26, 1.83, 7.94], [12.12, 5.3, 13.35], [5.22, 0.34, 13.2], [11.11, 10.49, 6.76], [4.06, 3.51, 11.42], [1.02, 12.5, 12.02], [2.96, 2.83, 0.71], [12.67, 2.54, 2.0], [2.67, 3.4, 4.95]], "Te": [[4.32, 10.02, 2.16], [7.42, 1.64, 13.07], [6.26, 4.21, 4.26], [0.26, 0.73, 1.56], [9.23, 13.35, 10.24], [5.4, 3.98, 9.28], [9.66, 4.53, 6.63], [5.32, 12.09, 5.45], [9.64, 5.81, 2.33], [9.55, 12.66, 0.38], [0.55, 8.41, 12.02], [12.58, 0.42, 8.45], [12.17, 8.26, 3.64], [11.91, 10.27, 9.13], [6.58, 7.34, 11.37], [12.84, 11.73, 12.89], [10.01, 8.96, 13.65], [3.24, 5.51, 6.2], [11.31, 2.95, 13.94], [13.25, 4.97, 5.07], [9.19, 4.14, 10.63], [12.74, 5.28, 10.91], [1.26, 3.31, 8.35], [5.92, 7.51, 7.58], [0.89, 10.54, 6.06], [8.79, 11.62, 4.14], [1.89, 4.78, 11.2], [10.83, 1.93, 3.76], [1.16, 7.39, 8.38], [12.77, 12.12, 3.21]]}}, "density": {"method": "The volume that VASP's r²SCAN+rVV10 gave after the learned potential's quench.", "known_error": "It was about 4% under the measured density in 32 chalcogenide glasses and films.", "g_per_cm3": 5.06}, "thermal_conductivity": {"method": "Calculated by the harmonic theory of Allen and Feldman, in r²SCAN+rVV10 without spin, by our plane-wave PAW DFT code. That relaxed the cell's atoms again at its volume, to 0.003 eV/Å, and found its force constants by perturbation theory, at 300 eV and Γ. They were interpolated to 4×4×4 wavevectors. The long-ranged forces of the Born charges are left out in this cell, where the filled and empty levels at that k-point, which may be a defect's, lie within 0.5 eV, and the levels there are smeared by 0.05 eV. A mode's diffusivity sums its couplings to the others by the heat flux, and we gave that sum's delta function a Gaussian's standard deviation of 0.46 meV, which is four spacings of the lower half of the modes. The modes have Bose–Einstein statistics, and the structure is frozen at every temperature. Anharmonicity, the long free paths of sound waves, any electrons' heat and a film's interfaces are left out.", "known_error": "It usually reads low, and it failed its check on changes. For about 35 chalcogenide glasses and films at room temperature, it gave a median of about 0.75 of the measured value, and 0.6 to 1.15 for eight in ten. Most bulk selenides read about 0.7, as did Ge₂Sb₂Te₅, the best-measured film, while one laboratory's films and two Te-rich glasses mostly read high. It followed the changes among bulk Ge–Ga–Se glasses, but among like tellurides it did worse than assuming none. Other temperatures are unchecked, and many such glasses soften or crystallise below 600 K.", "at_300_k_w_per_m_k": 0.171, "along_x_y_and_z_at_300_k_w_per_m_k": [0.161, 0.181, 0.171], "by_temperature_w_per_m_k": {"100 K": 0.153, "150 K": 0.164, "200 K": 0.168, "250 K": 0.17, "300 K": 0.171, "400 K": 0.172, "500 K": 0.173, "600 K": 0.173}}, "run_times": ["r²SCAN+rVV10 relaxation, perturbation theory and Allen–Feldman sums in our DFT code (97 atoms): 794 s on 16 vCPUs (AMD EPYC)."]}